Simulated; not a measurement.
{"formula": "Sr2MgRhO6", "space_group": "I4/m", "property": "quasiparticle band gap", "method": {"name": "G₀W₀ from r²SCAN+U, without phonons or spin–orbit coupling", "program": "VASP 6.6.1", "known_error": "We have no test of this start against measurement, and in our tests on 16 magnetic insulators of 3d metals, G₀W₀ from r²SCAN missed the measured gap, mostly an optical one, by 0.35 eV on average and by 1.1 at worst, and was usually too narrow, but in one more, which r²SCAN leaves nearly without a gap, it was 2.3 eV too narrow."}, "notes": ["The remaining notes are on the crystal's structure and ground state.", "r²SCAN can choose the wrong magnetic order, or give one to a crystal that really has none."], "caution": "The crystal's structure or ground state is in some doubt; see the notes after the results.", "values": {"band_gap_eV": null}, "structure": {"cell": {"a": 5.534, "c": 7.922}, "sites": [["Sr", "4d", 0, 0.5, 0.25], ["Mg", "2a", 0, 0, 0], ["Rh", "2b", 0, 0, 0.5], ["O", "4e", 0, 0, 0.2576], ["O", "8h", 0.2241, 0.2914, 0]], "relaxed_in": "r²SCAN", "starting_structure": "a calculated one from the Alexandria database"}, "ground_state": {"method": "r²SCAN", "program": "our DFT code", "energy_above_hull_meV_per_atom": 0, "band_gap_eV": 0.29, "magnetic_order": "antiferromagnetic"}, "notes_on_the_results": {"notes": ["G₀W₀ gives no result, since VASP's run in r²SCAN+U ended with no gap, and so would screen the crystal as a metal.", "The remaining notes are on the crystal's structure and ground state.", "Without a U, the gap in r²SCAN of a compound with moments on an open d shell can be several times too narrow.", "The ground state leaves out spin–orbit coupling, which is strong on Rh, and can change or remove the moments, and with them the order and any gap."]}, "run_times": {"this_property": ["VASP, ground state for G₀W₀, unfinished (20 atoms, 2 k-points): 2.6 min on 16 vCPUs (AMD EPYC)."]}}